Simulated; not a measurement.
{"formula": "Ca3Mg2Cu4", "space_group": "C2/m", "property": "orbital make-up of the electronic states", "method": {"name": "r²SCAN, with Löwdin's projections of the states", "program": "our DFT code", "known_error": "In our tests on 61 crystals, our DFT code and VASP agreed within 0.05 eV on a centre and 1 point on a share nine times in ten, but another choice of orbitals often changes a share by 10 to 60% of itself, and typically moves a centre by 0.1 eV, or by 0.3 for an early metal's d and 0.7 for a metal's p."}, "notes": ["Our DFT code projects the states on free atoms' orbitals, made orthogonal by Löwdin's method, and our own script averages over energy, so counts and shares are approximate.", "A shell's centre is the mean energy of the middle 80% of its filled states, over all its element's atoms, and its marks are the means around their 10% and 90% points. Its count includes its share of the bonds, so a formally empty shell has one too.", "Energies are from the Fermi level, and states are counted down to −12 eV. A shell may have gaps between its marks, so its centre is a mean and needn't be a level. Weight in a distant band can pull a mark far out, and the centre too.", "Densities of states are of both spins, and are converged to about 5%, except beside narrow peaks and in dips. Those at the Fermi level are averaged over about 0.1 eV, so beside a steep edge they take in its tail.", "The empty d shell of Ca is projected on for the shares, and not for the counts.", "The d shell of Ca is wide enough to take in part of the neighbours' states, so its weight at the Fermi level can be too high."], "caution": "Some of these results are doubtful; see the notes after them.", "values": {"filled_shells": {"Cu 3d": {"electrons_per_atom": 9.9, "centre_eV": -3.04, "lower_mark_eV": -3.6, "upper_mark_eV": -2.5}}, "states_at_the_fermi_level_per_eV_per_atom": 0.51, "mean_states_per_eV_per_atom_in_ranges_from_the_fermi_level": {"−1.5 to 0 eV": 0.4, "−0.3 to 0 eV": 0.47, "0 to 0.3 eV": 0.51, "0 to 1.5 eV": 0.6}, "shares_at_the_fermi_level_percent": {"Ca 3d": 33, "Cu 3d": 5, "the rest": 62}, "states_at_the_fermi_level_per_eV_per_atom_of_its_element": {"Ca 3d": 0.5, "Cu 3d": 0.057}}, "structure": {"cell": {"a": 10.59, "b": 4.287, "c": 8.778, "beta": 97.54}, "sites": [["Ca", "2a", 0, 0, 0], ["Ca", "4i", 0.3723, 0, 0.6199], ["Mg", "4i", 0.3233, 0, 0.2223], ["Cu", "4i", 0.0776, 0, 0.6196], ["Cu", "4i", 0.2646, 0, 0.9268]], "relaxed_in": "r²SCAN", "starting_structure": "a calculated one from the Alexandria database"}, "ground_state": {"method": "r²SCAN", "program": "our DFT code", "energy_above_hull_meV_per_atom": 39, "magnetic_order": "none"}, "notes_on_the_results": {"notes": ["Within 1.5 eV of the Fermi level the density of states, per eV and atom and averaged over about 0.1 eV, is highest (0.72) at +1.15 eV. Within 1.5 eV of the Fermi level it is lowest (0.35) at −0.75 eV.", "The rest of the states lies in shells that aren't named, such as most elements' outer s, or in no orbital, as between the atoms. At the Fermi level it is so large that the named shells are a poor description. Most metals' empty p shells aren't projected on, so their neighbours' counts and shares take in part of that weight."]}, "run_times": {"this_property": ["Our DFT code, r²SCAN single point with density of states, 2 runs (9 atoms, 324 k-points, 2,312-point k-mesh for the density of states): 41 to 56 s each on 16 vCPUs (AMD EPYC).", "Of these, the runs added for the analysis of the shells (methods run: r²SCAN) used 15 vCPU-minutes.", "Of these, the runs added for the analysis of the Fermi level (methods run: r²SCAN) used 11 vCPU-minutes.", "A calculation may also rest on runs that weren't added for it."]}}